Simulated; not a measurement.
{"formula": "Cs2PbCdF6", "space_group": "Fm-3m", "property": "relaxed structure and formation energy", "method": {"name": "r²SCAN", "program": "dft", "known_error": "On oxides and halides in our tests, it missed measured formation enthalpies by 0.07 eV per atom and volumes by 1% on average. Its competing phases and elements may have used any of our builds. Put on one zero, their energies agreed within 0.13 meV per atom in nine of ten, but about one magnetic run in fifty ended in another state."}, "notes": ["A learned potential took the relaxation's first steps, and DFT finished it. No distortion of lower symmetry was looked for, except any that an order of spins or orbitals brings, so the crystal may be unstable against one.", "The values with spin–orbit coupling rest on a further run, with no atom moved. All the others leave it out. In our tests on four compounds of Pb, formation energies lay 0.12 eV per atom below measured enthalpies on average without the coupling, and 0.03 below with it.", "The hull is built from a list of measured and predicted phases of these elements, in the same method. Most of those were relaxed by a learned potential and then loosely by DFT, which in a few left the potential's cell as it was.", "Without spin–orbit coupling, which lowers free atoms of Tl, Pb, Bi and Po, the cohesive energy is too high.", "The formation energy is relative to bcc Cs, fcc Pb, hcp Cd and F₂ molecules.", "Our list of phases has no other structure of this formula, so none was compared.", "Without spin–orbit coupling, the gap in r²SCAN of a halide of Tl or Pb is typically about 10% too narrow.", "With spin–orbit coupling a gap in r²SCAN is usually too narrow, so it needn't be nearer the real one than the gap without."], "structure": {"cell": {"a": 9.299}, "sites": [["Cs", "8c", 0.25, 0.25, 0.25], ["Pb", "4a", 0, 0, 0], ["Cd", "4b", 0.5, 0.5, 0.5], ["F", "24e", 0.2604, 0, 0]], "relaxed_in": "r²SCAN", "before_relaxation": {"source": "a calculated one from the Alexandria database", "space_group": "Fm-3m", "cell": {"a": 9.446}, "sites": [["Cs", "8c", 0.25, 0.25, 0.25], ["Pb", "4a", 0, 0, 0], ["Cd", "4b", 0.5, 0.5, 0.5], ["F", "24e", 0.2593, 0, 0]]}}, "values": {"formation_energy_eV_per_atom": -2.718, "energy_above_hull_meV_per_atom": 1, "cohesive_energy_eV_per_atom": 3.77, "band_gap_eV": 4.32, "gap_is_direct": false, "least_direct_gap_eV": 5.08, "density_g_per_cm3": 5.78, "volume_Å3_per_atom": 20.1, "magnetic_order": "none", "formation_energy_with_spin_orbit_eV_per_atom": -2.68, "band_gap_with_spin_orbit_eV": 4.04, "least_direct_gap_with_spin_orbit_eV": 4.71, "dimensions_of_bonding": 3, "is_polar": false, "nearest_neighbours_Å": {"Cd–F": 2.23, "Pb–F": 2.42, "Cs–F": 3.29}, "neighbours": {"Cs": "12 F at 3.29 Å [CsF₁₂ cuboctahedron]", "Pb": "6 F at 2.42 Å [PbF₆ octahedron]", "Cd": "6 F at 2.23 Å [CdF₆ octahedron]", "F": "1 Cd at 2.23 Å, 1 Pb at 2.42 Å (Cd–F–Pb 180°) and 4 Cs at 3.29 Å"}, "lowest_mixture_of_other_formulas": [{"formula": "CsCdF3", "space_group": "Pm-3m", "share_of_atoms": 0.5, "formation_energy_eV_per_atom": -2.729, "structure_is_from": "the Materials Project"}, {"formula": "CsPbF3", "space_group": "Pnma", "share_of_atoms": 0.5, "formation_energy_eV_per_atom": -2.709, "structure_is_by_analogy": true}], "energy_above_that_mixture_meV_per_atom": 1}, "notes_on_the_results": {"notes": ["Through its 6 F, Pb shares corners with 6 Cd. Through its 6 F, Cd shares corners with 6 Pb. That count leaves out Cs.", "The CsPbF₃ in the mixture lies 12 meV per atom below a measured form, which is in space group Pm-3m (COD 1525673).", "The relaxed crystal is itself among the listed phases, one from our own calculations.", "No moments survive from a start with parallel spins.", "The band gap is indirect, from X to L. The least direct gap lies at a point near k = (0.71, 0.43, 0.33). Here k is in the reciprocal axes of the conventional cell."]}, "run_times": {"relaxation_and_ground_state": ["The learned potential PET-MAD, first guess at the structure, which DFT may not use (10 atoms): 14 s on 4 vCPUs (AMD EPYC).", "r²SCAN single point, 3 runs (10 atoms): from 5 s (4×4×4 k-mesh, spin-polarised) to 8 s (6×6×6 k-mesh) on 4 vCPUs (AMD EPYC), summing to 18 s.", "r²SCAN relaxation (10 atoms, 4×4×4 k-mesh, 5 steps): 8 s on 4 vCPUs (AMD EPYC).", "r²SCAN single point with band energies, 3 runs (10 atoms, 4×4×4 k-mesh): from 7 s (bands at 15 k-points) to 11 s (bands at 32 k-points) on 4 vCPUs, summing to 28 s.", "r²SCAN+SOC single point with band energies (10 atoms, 3×3×3 k-mesh, bands at 9 k-points): 9 s on 4 vCPUs (AMD EPYC).", "r²SCAN+SOC single point with band energies (10 atoms, 3×3×3 k-mesh, with a search for the band edges over many further k-points): 6 s on 16 vCPUs (AMD EPYC).", "Together these used 6.7 vCPU-minutes."]}}